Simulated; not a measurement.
{"formula": "La2Ni2Pd", "space_group": "P4/mbm", "property": "relaxed structure and formation energy", "method": {"name": "r²SCAN", "program": "dft", "known_error": "On alloys and other crystals with few anions or none in our tests, it missed measured formation enthalpies by 0.05 eV per atom and volumes by 1.5% on average. Its competing phases and elements may have used any of our builds. Put on one zero, their energies agreed within 0.13 meV per atom in nine of ten, but about one magnetic run in fifty ended in another state."}, "notes": ["A learned potential took the relaxation's first steps, and DFT finished it. No distortion of lower symmetry was looked for, except any that an order of spins or orbitals brings, so the crystal may be unstable against one.", "The hull is built from a list of measured and predicted phases of these elements, in the same method. Most of those were relaxed by a learned potential and then loosely by DFT, which in a few left the potential's cell as it was.", "In our tests the cohesive energies of 22 transition metals missed by 0.4 eV per atom on average, and a compound carries its elements' errors in proportion.", "The states at the Fermi level are averaged over about 0.1 eV.", "The formation energy is relative to double hcp La, ferromagnetic fcc Ni and fcc Pd (ferromagnetic in r²SCAN, unlike the real metal; the moments lower that metal by about 10 meV per Pd atom).", "Our list of phases has no other structure of this formula, so none was compared."], "values": {"formation_energy_eV_per_atom": -0.413, "energy_above_hull_meV_per_atom": 90, "cohesive_energy_eV_per_atom": 4.67, "band_gap_eV": 0.0, "states_at_fermi_level_per_eV_per_atom": 0.63, "unenhanced_sommerfeld_coefficient_mJ_per_K2_per_mol_of_atoms": 1.5, "density_g_per_cm3": 8.11, "volume_Å3_per_atom": 20.54, "magnetic_order": "none", "dimensions_of_bonding": 3, "is_polar": false, "nearest_neighbours_Å": {"Ni–Ni": 2.39, "La–Ni": 2.82, "Ni–Pd": 2.93}, "neighbours": {"La": "6 Ni (2 at 2.82 and 4 at 2.96 Å), 4 Pd at 3.29 Å and 7 La (4 at 3.77, 1 at 3.81 and 2 at 3.86 Å)", "Ni": "1 Ni at 2.39 Å, 6 La (2 at 2.82 and 4 at 2.96 Å) and 2 Pd at 2.93 Å", "Pd": "4 Ni at 2.93 Å and 8 La at 3.29 Å [distorted cuboctahedron]"}, "shortest_distances_of_other_pairs_Å": {"Pd–Pd": 3.86}, "lowest_mixture_of_other_formulas": [{"formula": "La7Ni16", "space_group": "I-42m", "share_of_atoms": 0.511, "formation_energy_eV_per_atom": -0.278, "structure_is_from": "the Materials Project"}, {"formula": "LaPd", "space_group": "Cmcm", "share_of_atoms": 0.4, "formation_energy_eV_per_atom": -0.844, "structure_is_from": "the Materials Project"}, {"formula": "LaNi", "space_group": "Cmcm", "share_of_atoms": 0.089, "formation_energy_eV_per_atom": -0.264, "structure_is_from": "the Materials Project"}], "energy_above_that_mixture_meV_per_atom": 90}, "structure": {"cell": {"a": 7.293, "c": 3.863}, "sites": [["La", "4g", 0.1845, 0.6845, 0], ["Ni", "4h", 0.3841, 0.8841, 0.5], ["Pd", "2b", 0, 0, 0.5]], "relaxed_in": "r²SCAN", "before_relaxation": {"source": "a calculated one from the Alexandria database", "space_group": "P4/mbm", "cell": {"a": 7.335, "c": 3.882}, "sites": [["La", "4g", 0.1839, 0.6839, 0], ["Ni", "4h", 0.3831, 0.8831, 0.5], ["Pd", "2b", 0, 0, 0.5]]}}, "notes_on_the_results": {"notes": ["No lower state came from starting with parallel or opposed spins."]}, "run_times": {"relaxation_and_ground_state": ["The learned potential PET-OMat, first guess at the structure, which DFT may not use (10 atoms): 8 s on 4 vCPUs (Intel Xeon).", "r²SCAN single point, 9 runs (10 atoms): from 13 s (160 k-points, light settings) to 54 s (160 k-points, spin-polarised, light settings) on 4 vCPUs (Intel Xeon), summing to 4.2 min.", "r²SCAN single point, 3 runs (20 atoms, 96 k-points, spin-polarised, light settings): 11 to 21 s each on 16 vCPUs (AMD EPYC), summing to 46 s.", "r²SCAN relaxation (10 atoms, 180 k-points, 5 steps): 34 s on 4 vCPUs (Intel Xeon).", "r²SCAN single point with band energies (10 atoms, 216 k-points, bands at 128 k-points): 11 s on 16 vCPUs (AMD EPYC).", "Together these used 35 vCPU-minutes."]}}